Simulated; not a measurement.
{"formula": "AuIn2", "space_group": "Fm-3m", "property": "relaxed structure and ground state", "method": {"name": "MS2", "program": "VASP 6.6.1", "in_general": "The crystal is relaxed with density functional theory in VASP, a plane-wave PAW code, using MS2, a meta-GGA functional, with spin. DFT starts from a learned potential's guess (PET-MAD or PET-OMat) where that lies near the starting structure, and from the starting structure too where the guess goes far. A few collinear magnetic orders are tried wherever a moment survives, and the relaxation keeps the starting symmetry unless such an order lowers it. All this is at 0 K, for perfectly ordered crystals, without zero-point energy, spin–orbit coupling, a Hubbard U or long-range dispersion forces. VASP gives the energies, forces and stresses, and our own optimiser moves the atoms and the cell, with the stress corrected for the finite cutoff. In our tests, runs on one structure settled in states up to 0.17 eV per atom apart, and volumes were up to 8% too small."}, "values": {"volume_Å3_per_atom": 22.99, "density_g_per_cm3": 10.27, "formation_energy_eV_per_atom": -0.269, "band_gap_eV": 0.0, "magnetic_order": "none"}, "structure": {"cell": {"a": 6.51}, "sites": [["Au", "4a", 0, 0, 0], ["In", "8c", 0.25, 0.25, 0.25]], "relaxed_in": "MS2", "starting_structure": "a measured one from the Crystallography Open Database", "before_relaxation": {"space_group": "Fm-3m", "cell": {"a": 6.502}, "sites": [["Au", "4a", 0, 0, 0], ["In", "8c", 0.25, 0.25, 0.25]]}}, "measured": ["Measured at an unlisted temperature: a = 6.502 Å (Wyckoff, Crystal Structures, volume 1, 1963; COD 9009001). The relaxed volume is 0.4% larger."], "notes_on_the_results": {"notes": ["Relaxed AuIn₂: space group Fm-3m, 3 atoms in the primitive cell, 22.99 Å³ per atom, 10.27 g/cm³", "Neighbours: Au has 8 In at 2.82 Å [cube]. In has 4 Au at 2.82 Å and 6 In at 3.25 Å.", "Formation energy: −0.269 eV per atom, from fcc Au (space group Fm-3m) and tetragonal In (space group I4/mmm).", "Magnetism: no moments. No lower state came from starting with parallel spins.", "Band gap (MS2): none, so it is a metal. The density of states at the Fermi level, averaged over about 0.1 eV, is 0.33 per eV per atom."]}, "run_times": {"this_calculation": ["VASP, MS2 single point, 3 runs (3 atoms, light settings): from 32 s (7×7×7 k-mesh) to 84 s (7×7×7 k-mesh, spin-polarised) on 4 vCPUs, summing to 2.6 min.", "The learned potential PET-OMat, finite-difference Hessian to precondition DFT's relaxation, 2 runs (3 atoms): 10 to 12 s each on 4 vCPUs (Intel Xeon).", "VASP, MS2 relaxation, 2 runs (3 atoms, 3 steps): 3.0 min (7×7×7 k-mesh) and 4.2 min (12×12×12 k-mesh) on 4 vCPUs.", "VASP, MS2 single point with band energies (3 atoms, 9×9×9 k-mesh, bands at 72 k-points): 2.6 min on 4 vCPUs (AMD EPYC).", "Together these used 51 vCPU-minutes."]}}